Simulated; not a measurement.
{"fragment": "Al(acac)", "formula": "AlC5H7O2", "abbreviations": {"acac": "acetylacetonate, C5H7O2"}, "face": "Ru(10-11)", "about": "Part of a network of reactions for the thermal atomic layer deposition of Ru on itself. The slab was cut from the crystal at rev-vdW-DF2's lattice (a = 2.711, c = 4.276 Å), and is 6.5 Å thick, with its lowest 50% of atoms held. In rev-vdW-DF2 its surface energy is 10% above that of the lowest face that was tried, (0001). In rev-vdW-DF2's tests of this slab with Cl, CO and an adatom, a finer k-mesh than the energies' moved an energy of adsorption by up to 0.02 eV (1.0%), a wider cell (where the site was the same) by 0.008 eV (0.4%), and more held layers by 0.09 eV (4.8%), where the percentages are of those energies' mean size.", "method": "Plane-wave PAW DFT. rev-vdW-DF2 made the structures and vibrations, from starts that learned potentials proposed, and r²SCAN+rVV10, optB88-vdW and RPBE are single points on those structures. optB88-vdW is close kin to rev-vdW-DF2, so their agreement shows little, and RPBE has no dispersion, so it binds large fragments too weakly. A star marks what is adsorbed. Each fragment is alone in its cell on a clean face, where a film that grows is crowded and rough. Energies are electronic, with no zero-point energy unless they say so. The slab is Ru56, with its lowest 28 atoms held, in a cell of 0.93 nm² by 25 Å, with a dipole correction. Its k-mesh is 2×2 shifted for structures and 3×3 for energies, which are extrapolated from a Gaussian smearing of 0.2 eV. Each energy had a search for lower electronic states. rev-vdW-DF2's also tested for a magnet, and the other methods have spin only where it found one. Free molecules and solids were relaxed in rev-vdW-DF2 too, in cells and meshes of their own, and each method has one cutoff for them and the slab. Atoms count as bonded within 1.22 times the sum of their covalent radii plus 0.1 Å, and hollows of different stacking aren't told apart. Wavenumbers are with the slab held still, so by the reduced mass the stretch of a bond to one of its atoms is too low, by up to about half where that atom is much the lighter.", "search": "The learned potential PET-MAD relaxed 112 starts, which were made by docking it at random sites. It then tried 96 changes to the lowest. Another learned potential relaxed 144 more starts. DFT relaxed 5 of the proposed structures.", "known_errors": ["Against 9 binding energies of H, O and small molecules on Ru, Rh and Ir, derived from measurements, the mean absolute error was 0.33 eV (29% of the mean size) in rev-vdW-DF2, 0.49 (43%) in r²SCAN+rVV10, 0.33 (29%) in optB88-vdW and 0.29 (25%) in RPBE. In rev-vdW-DF2, all of them were too strong. RPBE's error is mostly that of NH₃ and two alkanes, which it binds too weakly or not at all. In rev-vdW-DF2, 7 differences between them of over 0.2 eV (0.61 on average) were 25% off, and 100% had the right sign. So rev-vdW-DF2 missed our pass mark (0.2 eV and 25%, with differences under 50% off and 85% right in sign). Trends between faces are barely tested. No measured case had a halogen, a precursor or a large ligand, or was on Mo or a compound.", "In all 26 whole reactions that were checked against tabulated enthalpies (of metal halides, carbonyls and RuO₄), all four methods put the way from the gaseous precursor to the film too far uphill, by a mean 1.6 to 1.9 eV a molecule (47% to 57% of the mean size). Their spread doesn't show this error, and how it's shared among the steps is unknown.", "A random 75 early fragments were searched again, about three times as hard and from another seed. In rev-vdW-DF2 that found a state over 0.1 eV lower (3% of a mean formation energy) in 6 of them, by at most 0.8 eV. The larger ones among them had had about 50 to 65 starts on PET-MAD, where later ones have 112."], "first_starts_that_became_something_else_on_PET-MAD": {"Al(CH3C(O)CC(CH3)O)* + H*": 8, "AlH(CH3C(O)CC(CH3)O)*": 1}, "formation_energy_eV": {"reaction": "Al(solid) + 5 CH4(g) + 2 H2O(g) → Al(acac)* + 8.5 H2(g)", "rev-vdW-DF2": 1.35, "r²SCAN+rVV10": 1.66, "optB88-vdW": 1.14, "RPBE": 4.26, "range": "3.12 eV, 148% of their mean size (0.52 eV without RPBE)", "signs": "agree"}, "in_rev-vdW-DF2": {"bonded": "Al to 3 Ru; C to 1 Ru (×2); O to 1 Ru (×2); C to 2 Ru", "bonds_to_the_slab_Å": {"Al1–Ru(s)": [2.42, 2.7, 2.7], "C6–Ru(s)": [2.12], "O7–Ru(s)": [2.25], "C8–Ru(s)": [2.4, 2.41], "C10–Ru(s)": [2.12], "O15–Ru(s)": [2.25]}, "own_bonds_Å": {"C2–C6": 1.51, "Al1–O7": 1.8, "C6–O7": 1.4, "C6–C8": 1.47, "C8–C10": 1.47, "C10–C11": 1.51, "Al1–O15": 1.8, "C10–O15": 1.41}, "bader_charge_e": 0.09, "bader_charges_e": {"Al1": 1.82, "C2": 0.03, "C6": 0.39, "O7": -1.26, "C8": -0.16, "C10": 0.39, "C11": 0.03, "O15": -1.26}, "work_function_eV": {"clean": 5.2, "with_it": 4.13}, "d_band_centre_of_the_bonded_atoms_when_clean_eV": -1.38, "largest_move_of_a_slab_atom_Å": 0.15, "wavenumbers_cm-1": "75 109 124 165 181 231 246 253 259 266 274 337 350 357 381 490 501 601 602 672 781 824 868 934 985 995 1011 1042 1132 1176 1203 1343 1345 1354 1407 1408 1421 1422 2891 2891 2948 2949 3023 3024 3062", "poses_and_their_eV_above_it_on_the_structures_mesh": [["Al to 3 Ru; C to 1 Ru (×2); O to 1 Ru (×2); C to 2 Ru", 0.0], ["Al to 4 Ru; C to 1 Ru (×2); O to 1 Ru", 0.11], ["Al to 4 Ru; C to 1 Ru (×2); O to 1 Ru", 0.15], ["Al to 4 Ru; O to 1 Ru", 0.21]], "structure_Å": "Al1 0.00 0.00 1.91; C2 -3.08 2.39 3.01; H3 -2.70 2.21 4.03; H4 -4.18 2.42 3.03; H5 -2.71 3.38 2.68; C6 -2.57 1.32 2.08; O7 -1.17 1.37 1.98; C8 -3.22 0.01 2.11; H9 -4.19 0.01 2.61; C10 -2.57 -1.31 2.07; C11 -3.09 -2.38 3.01; H12 -2.72 -3.37 2.68; H13 -4.19 -2.40 3.03; H14 -2.71 -2.20 4.03; O15 -1.17 -1.37 1.98; Ru(s) -0.82 -1.40 -0.25; Ru(s) -0.81 1.40 -0.25; Ru(s) 1.53 0.00 0.04; Ru(s) -3.46 1.37 0.15; Ru(s) -3.46 -1.37 0.15"}, "run_times": ["a search for a fragment's poses with the learned potential PET-MAD (71 atoms): 827 s on 16 vCPUs (Intel Xeon).", "relaxations with a learned potential, and not DFT (71 atoms): 30 s on one shared H100.", "rev-vdW-DF2 relaxation of a slab, 6 runs (56 to 71 atoms): 27 to 569 s each on 16 vCPUs (AMD EPYC, Intel Xeon).", "rev-vdW-DF2 single point on a slab, with a search for lower electronic states, 3 runs (56 to 71 atoms): 19 to 386 s each on 16 vCPUs (AMD EPYC).", "r²SCAN+rVV10 single point on a slab, with a search for lower electronic states, 2 runs (56 to 71 atoms): 107 to 236 s each on 16 vCPUs (AMD EPYC).", "optB88-vdW single point on a slab, with a search for lower electronic states, 2 runs (56 to 71 atoms): 68 to 75 s each on 16 vCPUs (AMD EPYC, Intel Xeon).", "RPBE single point on a slab, with a search for lower electronic states, 2 runs (56 to 71 atoms): 29 to 41 s each on 16 vCPUs (AMD EPYC, Intel Xeon).", "rev-vdW-DF2 force constants of an adsorbate by finite differences in the DFT code, 3 runs (71 atoms): 422 to 1,168 s each on 16 vCPUs (AMD EPYC, Intel Xeon)."]}